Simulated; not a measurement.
{"title": "H₂S(g) → SH* + H*, at two bonded surface atoms (bare In and bare As) on InAs(110)", "sort": "dissociative adsorption", "process": "epitaxy on InAs from the vapour, or its doping, pretreatment or contamination", "equation": "H₂S(g) → SH* + H*", "surface": "InAs(110): unreconstructed, and the face of cleavage rather than the usual one of growth. It is clean. The site is two bonded surface atoms (In and As), which are bare. In the equation, * marks a group on the surface.", "molecules": ["hydrogen sulfide"], "series": [{"series": "dissociative adsorption, as the reaction changes (crystal: InAs; face: (110); cover of the other sites: none; at two bonded surface atoms (bare In and bare As))", "what_changes": "the reaction", "here": "H₂S(g) → SH* + H*"}, {"series": "dissociative adsorption, as the crystal changes (reaction: H₂S(g) → SH* + H*; face: (110); cover of the other sites: none; site: two bonded surface atoms)", "what_changes": "the crystal", "here": "InAs, at two bonded surface atoms (bare In and bare As)"}, {"series": "dissociative adsorption, as the face changes (reaction: H₂S(g) → SH* + H*; crystal: InAs; cover of the other sites: none)", "what_changes": "the face", "here": "(110), at two bonded surface atoms (bare In and bare As)"}], "method": {"slab": "The slab has 5 atomic layers, and was built at the bulk's r²SCAN+rVV10 lattice constants. Its lowest layer is held, as is the underside's ending of H. The top's reconstruction and cover were chosen, and weren't tested against others. For this record DFT relaxed all but the 24 held atoms of the slab's 72 (In₃₀As₃₀H₁₂), in a periodic cell of 12.90 by 12.17 Å at 90° (1.57 nm²) that is 25 Å high.", "dft": "Plane-wave PAW DFT in our DFT code, with a cutoff of 510 eV (around which the plane waves fade out), a 2×2 mesh of k-points shifted from Γ by 0.5 and 0.5 of a step, Gaussian smearing of 0.02 eV and a dipole correction. Each gas is one molecule in a box, at the same cutoff. Structures were converged on r²SCAN+rVV10's own forces, to 0.03 eV/Å unless a doubt says otherwise, by our optimiser, in which a learned potential only chooses the next point. Each energy is then a single point with a search for lower electronic states, magnetic ones included. The values in HSE06-D3(BJ), rev-vdW-DF2, RPBE and ωB97M-V are such single points on r²SCAN+rVV10's structures, and not those methods' own minima or saddles. RPBE has no dispersion term, so can put a state that dispersion binds, as it does a large adsorbed molecule, far too high.", "search": "Paths were searched with the potential PET-MAD (PET-MAD-S 1.6, learned from r²SCAN without spin), with D3(BJ) added. From 2 choices of reacting atoms it relaxed 99 poses with the bonds half made, tried to climb from 16 of them to saddles, and drove the bonds from 10 other starts, and found 10 paths, repeats included. The choices were of these sorts: SH goes to the In atom and H to the As atom; SH goes to the As atom and H to the In atom. 3 of the lowest paths were then tried in DFT. The record gives one that runs downhill from the gas if there is one, and otherwise the lowest, preferring those without side reactions. Each saddle has a negative curvature in DFT, and was followed down on both sides. A lower path, or another reaction altogether, may exist. Any barrier between the gas and the path's start wasn't searched for in DFT.", "zero_point_terms": "They are harmonic, from the vibrations of 9 atoms at and around the reacting bonds, with all the others held. Each is for r²SCAN+rVV10's own states, and needn't suit a method whose value is between others.", "warnings": "The optimiser's points go through the program's interface for dynamics, which can warn of a trajectory's energy whenever the search jumps to an unrelated structure. A real change of electronic state at a given structure shows against its single point, and is then listed as a doubt."}, "known_errors": ["This sort of step missed our check against measurements. Against 3 measured activation energies of hydrides' and HCl's sticking on Si(001) and Ge(001), with zero-point terms added and the lowest of our mechanisms for each, r²SCAN+rVV10 was off by 0.33 eV on average (98% of their mean size), and too low in each. On the same structures the error was 0.26 eV (77%) in HSE06-D3(BJ), 0.21 eV (62%) in rev-vdW-DF2, 0.19 eV (57%) in RPBE. An apparent activation energy of sticking is only a rough measure of the saddle's energy from the gas.", "In 94 random steps of this kind, a second search with two to four times the tries found a path more than 0.1 eV lower, or one with no barrier, in 6, where barriers averaged 1.0 eV. Six slower ones hadn't ended, and neither search can find a mechanism that wasn't among its routes.", "On our structures, mostly of non-metals, VASP's single points repeated 133 of r²SCAN+rVV10's barriers to 0.008 eV on average (1% of their mean size), and 159 reaction energies to 0.012 eV (1%). A finer k-mesh moved such values by under 0.01 eV on average (under 1%), and by 0.17 eV at most.", "Energies are electronic ones, extrapolated to no smearing, with no zero-point, thermal or entropy terms and no spin–orbit coupling. They hold for this slab and coverage, and the slab's size wasn't varied for this case."], "reacting_bonds": {"site_and_mechanism": "SH goes to the In atom and H to the As atom", "bonds_to_form": ["S73–In8", "H74–As4"], "bonds_to_break": ["S73–H74"]}, "outcome": "One saddle was found on the path.", "values": [{"quantity": "barrier", "definition": "The energy of the saddle less that of the adsorbed complex. The path itself starts 0.08 eV above the latter, and no barrier between those two was calculated.", "eV": {"r²SCAN+rVV10": 0.98, "HSE06-D3(BJ)": 1.05, "rev-vdW-DF2": 0.98, "RPBE": 0.95, "ωB97M-V": 1.19}, "agreement": "The slab's 4 methods with dispersion span 0.21 eV, or 21% of r²SCAN+rVV10's value.", "zero_point_term_to_add_eV": {"r²SCAN+rVV10": -0.09}}, {"quantity": "saddle's energy from the gas", "definition": "The energy of the saddle less that of the reactants apart. It's negative where the saddle lies below the gas's level.", "eV": {"r²SCAN+rVV10": 0.18, "HSE06-D3(BJ)": 0.18, "rev-vdW-DF2": 0.29, "RPBE": 0.7, "ωB97M-V": 0.47}, "agreement": "The slab's 4 methods with dispersion agree on the sign, and span 0.29 eV, or 161% of r²SCAN+rVV10's value. RPBE, without dispersion, has the same sign as r²SCAN+rVV10.", "zero_point_term_to_add_eV": {"r²SCAN+rVV10": -0.03}}, {"quantity": "reverse barrier", "definition": "The energy of the saddle less that of the path's end.", "eV": {"r²SCAN+rVV10": 1.01, "HSE06-D3(BJ)": 1.1, "rev-vdW-DF2": 0.97, "RPBE": 0.99, "ωB97M-V": 1.32}, "agreement": "The slab's 4 methods with dispersion span 0.35 eV, or 35% of r²SCAN+rVV10's value.", "zero_point_term_to_add_eV": {"r²SCAN+rVV10": -0.06}}, {"quantity": "adsorption energy", "definition": "The energy of the adsorbed complex less that of the reactants apart. It's negative where the gas binds, before it reacts. Only places near the reacting sites were searched.", "eV": {"r²SCAN+rVV10": -0.79, "HSE06-D3(BJ)": -0.88, "rev-vdW-DF2": -0.69, "RPBE": -0.25, "ωB97M-V": -0.72}, "agreement": "The slab's 4 methods with dispersion agree on the sign, and span 0.19 eV, or 24% of r²SCAN+rVV10's value. RPBE, without dispersion, has the same sign as r²SCAN+rVV10.", "zero_point_term_to_add_eV": {"r²SCAN+rVV10": 0.06}}, {"quantity": "reaction energy", "definition": "The energy of the path's end less that of the reactants apart. It's negative where the step releases energy. The product is the minimum in which this path ends, and may not be the lowest.", "eV": {"r²SCAN+rVV10": -0.83, "HSE06-D3(BJ)": -0.92, "rev-vdW-DF2": -0.68, "RPBE": -0.29, "ωB97M-V": -0.85}, "agreement": "The slab's 4 methods with dispersion agree on the sign, and span 0.24 eV, or 29% of r²SCAN+rVV10's value. RPBE, without dispersion, has the same sign as r²SCAN+rVV10.", "zero_point_term_to_add_eV": {"r²SCAN+rVV10": 0.03}}], "rate_constants": {"about": "log₁₀ of rates in s⁻¹ over one saddle at one site, by harmonic transition-state theory. Each takes its method's energies, and r²SCAN+rVV10's quantum vibrations of the atoms that the zero-point terms cover, with those under 50 cm⁻¹ raised to that. The spread is that of the methods with dispersion. It isn't the whole error, since tunnelling, other paths, anharmonic motion and the other atoms' entropy are left out. None is given where a barrier is too low for the theory, or from a molecule that the method binds by under 3kT. They haven't been checked against measurements, and aren't rates of growth or etching.", "tables": [{"of": "From the gas over the saddle. It's for a free site and an ideal gas at 1 Torr, and holds while adsorbed molecules mostly desorb again. None is given where they would mostly fill the site.", "rates": [{"celsius": 400, "log10_per_second": {"r²SCAN+rVV10": 1.1, "HSE06-D3(BJ)": 1.2, "rev-vdW-DF2": 0.4, "RPBE": -2.7, "ωB97M-V": -1.0}, "spread_in_decades": 2.2}, {"celsius": 550, "log10_per_second": {"r²SCAN+rVV10": 1.4, "HSE06-D3(BJ)": 1.5, "rev-vdW-DF2": 0.8, "RPBE": -1.7, "ωB97M-V": -0.3}, "spread_in_decades": 1.8}, {"celsius": 700, "log10_per_second": {"r²SCAN+rVV10": 1.7, "HSE06-D3(BJ)": 1.7, "rev-vdW-DF2": 1.2, "RPBE": -1.0, "ωB97M-V": 0.2}, "spread_in_decades": 1.5}]}, {"of": "From the adsorbed complex over the saddle. The molecule can desorb instead, so this doesn't rank gases by how readily they react.", "rates": [{"celsius": 400, "log10_per_second": {"r²SCAN+rVV10": 6.0, "HSE06-D3(BJ)": 5.5, "rev-vdW-DF2": 6.0, "RPBE": 6.2, "ωB97M-V": 4.4}, "spread_in_decades": 1.6}, {"celsius": 550, "log10_per_second": {"r²SCAN+rVV10": 7.3, "HSE06-D3(BJ)": 6.8, "rev-vdW-DF2": 7.3, "RPBE": null, "ωB97M-V": 6.0}, "spread_in_decades": 1.3}, {"celsius": 700, "log10_per_second": {"r²SCAN+rVV10": 8.1, "HSE06-D3(BJ)": 7.8, "rev-vdW-DF2": 8.1, "RPBE": null, "ωB97M-V": 7.0}, "spread_in_decades": 1.1}]}, {"of": "Backwards from the path's end over the saddle.", "rates": [{"celsius": 400, "log10_per_second": {"r²SCAN+rVV10": 5.4, "HSE06-D3(BJ)": 4.8, "rev-vdW-DF2": 5.7, "RPBE": 5.6, "ωB97M-V": 3.1}, "spread_in_decades": 2.6}, {"celsius": 550, "log10_per_second": {"r²SCAN+rVV10": 6.7, "HSE06-D3(BJ)": 6.2, "rev-vdW-DF2": 7.0, "RPBE": 6.9, "ωB97M-V": 4.8}, "spread_in_decades": 2.2}, {"celsius": 700, "log10_per_second": {"r²SCAN+rVV10": 7.6, "HSE06-D3(BJ)": 7.2, "rev-vdW-DF2": 7.9, "RPBE": 7.8, "ωB97M-V": 6.1}, "spread_in_decades": 1.8}]}]}, "states": {"about": "All of these are r²SCAN+rVV10's, unless a key names another method. An atom's number is its place in the cell, and a bonded neighbour is any atom within about 1.3 times the sum of the covalent radii, which at a saddle can be a mere contact. Energies count from the surface before the step, with any arriving gas far away. An imaginary wavenumber is from DFT's curvature along a direction that the optimiser's model gave, so its size is a lower limit. Stiff vibrations are the harmonic ones above 1300 cm⁻¹, of the atoms around the reacting bonds alone. A slab's gap and edges are those of the whole thin slab at its k-points, surface states and underside included, so they aren't the material's own. Those points omit Γ, so they can overstate even the slab's gap, and serve only to compare states. Where a molecule has no bound empty level, its LUMO is a state of its box. The dipole is the whole cell's, and is positive where its positive end is on top.", "in_order": [{"state": "the surface before the step", "is": "a minimum", "bonded_neighbours_Å": {"As4": "In7 2.61, In8 2.61, In16 2.65", "In8": "As20 2.60, As5 2.61, As4 2.61"}, "bader_charges_e": {"As4": -0.68, "In8": 0.74}, "gap_eV": {"r²SCAN+rVV10": 1.79, "HSE06-D3(BJ)": 2.13}, "band_edges_from_the_vacuum_eV": {"r²SCAN+rVV10": {"highest_filled": -5.36, "lowest_empty": -3.57}, "HSE06-D3(BJ)": {"highest_filled": -5.51, "lowest_empty": -3.38}}, "dipole_e_Å": 0.12}, {"state": "the arriving gas", "is": "a molecule of H₂S", "lengths_Å": {"S73–H74": 1.34}, "stiff_vibrations_per_cm": [2704, 2718], "bonded_neighbours_Å": {"S73": "H74 1.34, H75 1.34", "H74": "S73 1.34"}, "bader_charges_e": {"S73": 0.05, "H74": -0.03}, "homo_lumo_gap_eV": {"r²SCAN+rVV10": 6.17, "HSE06-D3(BJ)": 6.45}}, {"state": "the adsorbed complex", "is": "a minimum off the path, the lowest that was found with the gas whole, which may lie at another site", "energy_eV": -0.79, "lengths_Å": {"S73–H74": 1.36, "S73–In2": 2.78, "H74–As5": 2.61}, "stiff_vibrations_per_cm": [2389, 2419], "bonded_neighbours_Å": {"In2": "As14 2.62, As10 2.63, As11 2.63, S73 2.78", "As5": "In8 2.61, In9 2.62, In17 2.66", "S73": "H75 1.36, H74 1.36, In2 2.78", "H74": "S73 1.36"}, "bader_charges_e": {"In2": 0.82, "As5": -0.74, "S73": -0.1, "H74": 0.07, "sum over the atoms from the gas": 0.03}, "gap_eV": {"r²SCAN+rVV10": 1.83, "HSE06-D3(BJ)": 2.17}, "dipole_e_Å": 0.22, "other_bonds_since_the_reactants": "In2–S73 formed"}, {"state": "the path's start", "is": "a minimum", "energy_eV": -0.71, "lengths_Å": {"S73–In8": 2.81, "H74–As4": 3.49, "S73–H74": 1.35}}, {"state": "the saddle", "is": "a saddle", "energy_eV": 0.18, "lengths_Å": {"S73–In8": 2.59, "H74–As4": 1.69, "S73–H74": 1.89}, "angles_deg": {"H74–S73–In8": 70, "S73–H74–As4": 135}, "imaginary_wavenumber_per_cm": 740, "stiff_vibrations_per_cm": [2656], "bonded_neighbours_Å": {"As4": "H74 1.69, In7 2.60, In16 2.64, In8 2.66", "In8": "S73 2.59, As20 2.60, As5 2.62, As4 2.66", "S73": "H75 1.35, In8 2.59", "H74": "As4 1.69"}, "bader_charges_e": {"As4": -0.67, "In8": 0.89, "S73": -0.34, "H74": 0.07, "sum over the atoms from the gas": -0.3}, "gap_eV": {"r²SCAN+rVV10": 1.82, "HSE06-D3(BJ)": 2.17}, "dipole_e_Å": -0.02}, {"state": "the path's end", "is": "a minimum", "energy_eV": -0.83, "lengths_Å": {"S73–In8": 2.43, "H74–As4": 1.51, "S73–H74": 4.5}, "stiff_vibrations_per_cm": [2186, 2608], "bonded_neighbours_Å": {"As4": "H74 1.51, In7 2.63, In16 2.65, In8 2.75", "In8": "S73 2.43, As5 2.62, As20 2.64, As4 2.75", "S73": "H75 1.35, In8 2.43", "H74": "As4 1.51"}, "bader_charges_e": {"As4": -0.34, "In8": 0.96, "S73": -0.46, "H74": -0.21, "sum over the atoms from the gas": -0.71}, "gap_eV": {"r²SCAN+rVV10": 1.83, "HSE06-D3(BJ)": 2.19}, "dipole_e_Å": -0.11}]}, "structures": {"about": "Positions in Å of the reacting groups and the atoms that hold them, with the vacuum along +z. The slab is periodic in its plane, so two bonded atoms may be printed a cell apart. The minima and saddles are r²SCAN+rVV10's.", "the path's start": "As4 2.15 4.27 16.28; As5 6.44 4.27 16.30; In7 0.00 5.54 15.56; In8 4.30 5.69 15.72; In16 2.16 2.98 13.98; As20 4.31 7.50 13.83; S73 4.21 7.46 17.89; H74 3.15 6.83 18.44; H75 3.42 8.41 17.31", "the saddle": "As4 2.17 4.48 15.94; As5 6.45 4.25 16.28; In7 -0.12 5.63 15.50; In8 4.44 5.86 15.79; In16 2.15 2.79 13.91; As20 4.34 7.57 13.84; S73 3.70 6.32 18.23; H74 2.65 4.94 17.50; H75 2.76 7.21 17.88", "the path's end": "As4 2.21 4.62 15.84; As5 6.48 4.20 16.33; In7 -0.19 5.63 15.53; In8 4.59 5.99 16.07; In16 2.16 2.90 13.82; As20 4.32 7.46 13.90; S73 4.38 7.33 18.09; H74 2.02 3.66 17.00; H75 3.50 8.18 17.54"}, "run_times": ["relaxations with the learned potential PET-MAD and D3(BJ) (72 atoms): 22 s on 8 vCPUs (AMD EPYC).", "search for the step's paths with the learned potential PET-MAD and D3(BJ) (75 atoms): 853 s on 16 vCPUs (Intel Xeon).", "r²SCAN+rVV10 relaxation in our DFT code, with the learned potential PET-MAD choosing the steps, 4 runs (72 to 75 atoms): 50 to 150 s each on 16 vCPUs (AMD EPYC, Intel Xeon).", "r²SCAN+rVV10 single point in our DFT code, with a search for lower electronic states, 7 runs (72 to 75 atoms): 104 to 313 s each on 16 vCPUs (AMD EPYC, Intel Xeon).", "r²SCAN+rVV10 relaxation of a molecule in our DFT code, with the learned potential PET-MAD choosing the steps (3 atoms): 16 s on 8 vCPUs (AMD EPYC).", "r²SCAN+rVV10 single point of a molecule in our DFT code, with a search for lower electronic states (3 atoms): 17 s on 8 vCPUs (AMD EPYC).", "r²SCAN+rVV10 search for saddles and their ends in our DFT code, with the learned potential PET-MAD choosing the steps (75 atoms): 2,181 s on 16 vCPUs (Intel Xeon).", "rev-vdW-DF2 single point of a molecule in our DFT code, with a search for lower electronic states (3 atoms): 11 s on 8 vCPUs (AMD EPYC).", "RPBE single point of a molecule in our DFT code, with a search for lower electronic states (3 atoms): 8 s on 8 vCPUs (AMD EPYC).", "HSE06-D3(BJ) single point of a molecule in our DFT code, with a search for lower electronic states (3 atoms): 14 s on 8 vCPUs (AMD EPYC).", "ωB97M-V single point of a molecule in our DFT code, with a search for lower electronic states (3 atoms): 28 s on 8 vCPUs (AMD EPYC).", "rev-vdW-DF2 single point in our DFT code, with a search for lower electronic states (72 atoms): 132 s on 16 vCPUs (AMD EPYC 9755).", "RPBE single point in our DFT code, with a search for lower electronic states (72 atoms): 131 s on 16 vCPUs (Intel Xeon).", "HSE06-D3(BJ) single point in our DFT code, with a search for lower electronic states (72 atoms): 23 s on one H100.", "ωB97M-V single point in our DFT code, with a search for lower electronic states (72 atoms): 67 s on one H100.", "rev-vdW-DF2 single points on 3 structures in our DFT code, with a search for lower electronic states (75 atoms): 286 s on 16 vCPUs (AMD EPYC).", "RPBE single points on 3 structures in our DFT code, with a search for lower electronic states (75 atoms): 348 s on 16 vCPUs (Intel Xeon).", "HSE06-D3(BJ) single points on 3 structures in our DFT code, with a search for lower electronic states (75 atoms): 73 s on one H100.", "ωB97M-V single points on 3 structures in our DFT code, with a search for lower electronic states (75 atoms): 223 s on one H100.", "r²SCAN+rVV10 force constants by finite differences in our DFT code, 4 runs (72 to 75 atoms): 574 to 1,363 s each on 16 vCPUs (AMD EPYC, Intel Xeon).", "r²SCAN+rVV10 force constants by finite differences in our DFT code (3 atoms): 31 s on 8 vCPUs (AMD EPYC)."]}